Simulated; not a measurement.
{"formula": "CuAmBr6", "space_group": "C2/m", "property": "electric field gradients and quadrupole couplings", "method": {"name": "r²SCAN+U+rVV10 (U = 3 eV on Cu)", "program": "dft", "known_error": "In our tests on 74 crystals, none a known magnet or with a U, 83 quadrupole couplings lay typically 10% from the measured ones, but small ones can be far off, and in four salts with nearly degenerate d orbitals Fe's Mössbauer splittings were mostly 1.6 to 3 times too large."}, "notes": ["The gradients are for atoms at rest. Vzz is the tensor's principal value of largest size. A coupling is the size of eQVzz/h, for the isotope's tabulated quadrupole moment Q (Stone, IAEA, INDC(NDS)-0833, 2021). A site's number counts its element's sites in the structure's order.", "Spin–orbit coupling is left out, which can move the gradients at and beside Am. In our tests it moved some heavy elements' by next to nothing, and Bi's in Bi₂Se₃ by over half.", "The gradients are those of the magnetic state, whose order, uneven filling of the orbitals or slight distortion can give a site a gradient or an asymmetry that the structure's symmetry forbids. Where it makes a site's atoms differ, the largest is given. An NQR line leaves out the hyperfine field of that order, which would split it.", "The remaining notes are on the crystal's structure and ground state.", "Nearly all the compounds of Am from which the hull is built are copies of like elements' compounds, so a missing competing phase is likelier than usual.", "A partly filled 5f shell has several states in r²SCAN, and a calculation can end in one that is up to 0.1 eV per atom above the lowest, with another gap and another ranking of the magnetic orders. In our tests against measurement, r²SCAN bound trivalent americium too weakly, by about 0.8 eV for each Am atom, and tetravalent by 0.4. So it can make americium divalent where it really isn't.", "The ground state's moments on americium are the spins alone, without the orbital moments that spin–orbit coupling brings. In trivalent americium, the usual kind, the orbital moment cancels the spin, so americium may really have no moment.", "r²SCAN puts the filled 5f levels of americium too high and the empty ones too low, which can close a gap, and then makes its magnetic order unreliable.", "The ground state's two gaps alone don't show whether spin–orbit coupling has inverted the bands.", "r²SCAN+U+rVV10 can choose the wrong magnetic order, or give one to a crystal that really has none."], "caution": "Some of these results are doubtful; see the notes after them.", "structure": {"cell": {"a": 6.988, "b": 11.061, "c": 6.674, "beta": 110.91}, "sites": [["Cu", "2a", 0, 0, 0], ["Am", "2d", 0, 0.5, 0.5], ["Br", "4i", 0.2627, 0, 0.743], ["Br", "8j", 0.2092, 0.1606, 0.2291]], "relaxed_in": "r²SCAN+U+rVV10 (U = 3 eV on Cu)", "starting_structure": "a guess, made by putting other elements into a known structure and scaling its cell"}, "values": {"sites": {"Cu": {"Vzz_1e21_V_per_m2": -10.1, "asymmetry": 0.06, "Vzz_axis": "at 90° to its shortest bond (to Br)", "isotope": "63Cu", "quadrupole_coupling_size_MHz": 53.6, "highest_NQR_line_MHz": 26.8}, "Am": {"Vzz_1e21_V_per_m2": null}, "Br1": {"Vzz_1e21_V_per_m2": 23.3, "asymmetry": 0.4, "isotope": "79Br", "quadrupole_coupling_size_MHz": 174, "highest_NQR_line_MHz": 89.4}, "Br2": {"Vzz_1e21_V_per_m2": -22.8, "asymmetry": 0.88, "isotope": "79Br", "quadrupole_coupling_size_MHz": 170, "highest_NQR_line_MHz": 95.5}}}, "ground_state": {"method": "r²SCAN+U+rVV10", "program": "dft", "energy_above_hull_meV_per_atom": 99, "magnetic_order": "ferrimagnetic"}, "notes_on_the_results": {"notes": ["In 10²¹ V/m², Vzz comes out as +22.3 (asymmetry 0.63) at Am. That isn't given as a value, since the f shell may be partly filled, and this calculation can't be relied on for which of its orbitals are filled.", "By Löwdin's projections, Cu's d orbitals hold 9.54 electrons, and dxy + dx²−y² − (dxz + dyz)/2 − dz² is −0.39, with z along the axis of Vzz. These counts move charge from anions to cations, so they compare only between sites with like neighbours, and to about 0.03 electron. A positive imbalance makes Vzz more positive, but uneven p orbitals, which aren't counted, often outweigh it.", "At Br1 and Br2, a coarser mesh of k-points may change the gradient by up to a quarter, or by 0.04 × 10²¹ V/m² where it is small.", "Where the asymmetry is near 1, Vzz's sign and axis say little.", "The remaining notes are on the crystal's structure and ground state.", "The electrons with a U may settle in several states, and this is the lowest that a search found in this cell.", "The crystal comes out as a metal with its U, which suits insulators: a U favours moments, and an order of charges or orbitals that would open a gap can be missed."]}, "run_times": {"this_property": ["r²SCAN+U+rVV10 single point with electric field gradients, 2 runs (8 atoms, spin-polarised): 2.6 min (756 k-points) and 3.0 min (1,728 k-points) on 16 vCPUs (Intel Xeon).", "r²SCAN+U+rVV10 single point (8 atoms, 448 k-points, spin-polarised): 99 s on 16 vCPUs (Intel Xeon).", "Together these used 1.9 vCPU-hours."]}}